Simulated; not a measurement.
{"formula": "Ta0.75Mo2.25B2", "space_group": "P4/mbm", "property": "random alloy", "of": {"alloy": "(Ta1-xMox)3B2", "x": 0.75}, "method": {"name": "r²SCAN on a special quasirandom cell of 60 atoms, at 0 K and without the entropy of mixing", "program": "The DFT code, and icet 4.0 for the arrangement", "known_error": "We have no test on such alloys, and in our tests on eight alloys of two metals, the mixing energy missed the measured or fitted one by 17 meV per atom on average, and by 48 in Cu–Au."}, "notes": ["Neither end member was found to have moments, and the cell was calculated without spin.", "Ta is spread evenly over 2 kinds of site, though real atoms may prefer one.", "The formation energy is relative to bcc Ta, bcc Mo and α-rhombohedral B."], "structure": {"cell": {"a": 6.045, "c": 3.19}, "sites": [[{"Ta": 0.25, "Mo": 0.75}, "2a", 0, 0, 0], [{"Ta": 0.25, "Mo": 0.75}, "4h", 0.1743, 0.6743, 0.5], ["B", "4g", 0.3884, 0.8884, 0]], "relaxed_in": "r²SCAN", "starting_structure": "one between the relaxed Ta3B2 and Mo3B2, both begun in the structure of Ta3B2, which is a calculated one from the Materials Project"}, "values": {"mixing_energy_meV_per_atom": -14.4, "interaction_parameter_eV_per_shared_site": -0.128, "formation_energy_eV_per_atom": -0.499, "density_g_per_cm3": 10.63, "volume_Å3_per_atom": 11.66, "volume_above_vegards_law_percent": 0.0}, "ground_state": {"method": "r²SCAN", "program": "dft", "energy_above_hull_meV_per_atom": 52}, "notes_on_the_results": {"notes": ["Among measured and predicted phases the hull is of MoB (I4_1/amd), Ta2MoB2 (P4/mbm) and Mo, and lies 66 meV per atom below the end members in this structure, from which the mixing energy is taken.", "The mixing energy takes the end members on the cell's own k-points, and would be −14.5 meV per atom with them on their usual meshes. In our tests on small cells of metals, the k-points left errors of up to 4 meV per atom in the mixing energy.", "The structure is the supercell's average, in Ta3B2's symmetry, and the atoms lie up to 0.05 Å from its sites. A learned potential took the relaxation's first steps, and DFT finished it."]}, "run_times": {"this_property": ["r²SCAN single point, 10 runs (10 atoms): from 6 s (72 k-points, spin-polarised) to 15 s (704 k-points) on 4 vCPUs (AMD EPYC), summing to 1.7 min.", "r²SCAN single point, 3 runs: from 21 s (10 atoms, 840 k-points) to 3.6 min (60 atoms, 140 k-points) on 16 vCPUs (AMD EPYC), summing to 4.3 min.", "r²SCAN relaxation, 2 runs (10 atoms, 5 steps): 9 s (300 k-points) and 14 s (350 k-points) on 4 vCPUs (AMD EPYC).", "r²SCAN relaxation, 2 runs: 8 s (10 atoms, 640 k-points, 6 steps) and 3.0 min (60 atoms, 60 k-points, 5 steps) on 16 vCPUs (AMD EPYC).", "r²SCAN single point with band energies, 2 runs (10 atoms): 6 s (350 k-points, bands at 183 k-points) and 6 s (400 k-points, bands at 198 k-points) on 16 vCPUs (AMD EPYC).", "r²SCAN single point with density of states (10 atoms, 225 k-points, 1,800-point k-mesh for the density of states): 8 s on 4 vCPUs (AMD EPYC).", "r²SCAN+SOC single point with density of states (10 atoms, 225 k-points, 1,800-point k-mesh for the density of states): 15 s on 16 vCPUs (AMD EPYC).", "The learned potential PET-MAD, first guess at the structure, which DFT may not use (10 atoms): 9 s on 4 vCPUs (AMD EPYC).", "The learned potential PET-MAD, relaxations of the shaken end members, with the choice of their supercell (60 atoms): 36 s on 4 vCPUs (AMD EPYC).", "icet and the learned potential PET-MAD, search for a special quasirandom structure, and its relaxation to start DFT from (60 atoms): 39 s on 4 vCPUs (AMD EPYC).", "Together these used 2.3 vCPU-hours.", "Of these, the runs added for a random alloy's supercell (methods run: r²SCAN, a learned potential) used 2.3 vCPU-hours.", "A calculation may also rest on runs that weren't added for it.", "Its runs, timed or not, include those on its pure end members."]}}